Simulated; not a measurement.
{"formula": "Ba2PdIn7", "space_group": "P-4m2", "property": "optical response and colour of a metal", "method": {"name": "r²SCAN", "program": "dft", "known_error": "In our tests on 21 metals, its reflectance near 633 nm missed the measured one by 4 percentage points in the median, but by 19 to 28 in copper, TiN and AuAl₂, and in an earlier test by 38 in VN."}, "notes": ["The spectrum is that of independent particles, without local fields or spin–orbit coupling. The free electrons' damping isn't calculated, but taken as 0.1 eV. The transitions between bands are smeared by 0.1 eV, and their lifetimes, which would smooth peaks and dips, are left out.", "A reflectance is a flat surface's at normal incidence, and the colour is that of its mirror reflection in daylight. They and ε are means over polarisations. The film is free-standing and has that mean ε, and the sunlight is AM1.5G. The sphere is far smaller than the wavelength, and a value for a range is a mean over photon energy.", "The lowest plasmon is taken as the first energy at which ε₁ rises through zero with an ε₂ under 2, or under 5 if that zero is sharp. The strongest peak of energy loss can lie far higher. Over 8 eV ε₁ often grazes zero, so the plasmon can be many eV wide, and another zero could have counted. Its energy hasn't been tested against measurement."], "values": {"unscreened_plasma_energy_of_free_electrons_eV": 4.14, "least_unscreened_plasma_energy_over_polarisations_eV": 3.07, "polarisation_of_plasmon_and_onset": "across c", "lowest_plasmon_eV": 10.54, "interband_onset_eV": null, "reflectance_percent": {"450 nm": 60, "550 nm": 59, "633 nm": 60, "650 nm": 61}, "permittivity_at_633_nm": {"ε1": -5.9, "ε2": 22}, "interband_ε2": {"0.5 eV": 59, "0.75 eV": 42, "1 eV": 23, "1.25 eV": 18, "1.5 eV": 29, "2 eV": 21, "3 eV": 11, "5 eV": 4.6}, "plasmonic_quality_−ε1/ε2_at_633_nm": 0.27, "colour_CIELAB": {"L*": 81, "a*": 1, "b*": 0, "C*": 2}, "sunlight_absorbed_by_an_opaque_piece_percent": 39, "daylight_through_a_10_nm_film_percent": 23, "width_of_hyperbolic_range_eV": 0.0, "absorption_of_a_small_sphere_in_water_um2_per_um3": {"400 to 700 nm": 16, "700 to 1350 nm": 5.6}, "mean_interband_ε2_from_800_to_2500_nm": 32}, "structure": {"cell": {"a": 4.908, "c": 11.923}, "sites": [["Ba", "2g", 0, 0.5, 0.2409], ["Pd", "1a", 0, 0, 0], ["In", "1b", 0.5, 0.5, 0], ["In", "1c", 0.5, 0.5, 0.5], ["In", "1d", 0, 0, 0.5], ["In", "2g", 0, 0.5, 0.6415], ["In", "2g", 0, 0.5, 0.8832]], "relaxed_in": "r²SCAN", "starting_structure": "a calculated one from the Alexandria database"}, "ground_state": {"method": "r²SCAN", "program": "dft", "energy_above_hull_meV_per_atom": 50, "magnetic_order": "none"}, "notes_on_the_results": {"notes": ["The free electrons' plasma energy is 4.14 eV (4.6 across c and 3.1 along c). The plasmon is given for light polarised across c, where the crystal conducts best. That polarisation's ε₁ first rises through zero at 1.18 eV, but with an ε₂ of 18 that is too damped to count as a plasmon. The lowest zero that is sharp, or has little loss, is the plasmon at 10.54 eV.", "Up to 8 eV, the mean ε₂ of the transitions between bands has a local peak of 28 at 1.6 eV. For light polarised across c, the ε₂ of the transitions between bands is already over 1 at 0.3 eV, the lowest energy that is looked at, so no onset is given. A clear window, in which it stays under 1 just above the plasmon, is looked for only where the plasmon lies under 5 eV.", "At 633 nm, depending on the polarisation, it reflects 63% across c and 54% along c, a contrast of 9 points.", "The absorption of a small sphere of it in water has no strong, clear peak between 0.5 and 5 eV, but rises to 113 μm² per μm³ by 5 eV. The sphere's plasmon needs ε₁ near −3.5 and a small ε₂.", "From 1.19 eV to 1.30 eV, ε₁ is negative for one polarisation and positive for another, and that is the widest of several such stretches. But to count as hyperbolic it has to be larger in size than ε₂ in both, and no such range is 0.05 eV wide. Within that stretch it comes nearest at 1.25 eV, where ε is 4.7 + 19i across c and −4.1 + 18i along c."]}, "run_times": {"this_property": ["r²SCAN single point with independent-particle optics (10 atoms, 200 k-points, 159 bands, k·p interpolation between the k-points): 2.2 min on 4 vCPUs (AMD EPYC)."]}}